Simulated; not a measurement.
{"material": "amorphous SiO₂/largely crystalline HfO₂ with an oxide layer of Nd", "family": "dipole layers between amorphous silica and largely crystalline hafnia", "design": {"dopant": "Nd", "codopant": null, "share": 50}, "added_cations_1e14_per_cm2": {"Nd": 7.26}, "method": "Learned potentials made this structure. NEP89 quenched the two films, and PET-MAD relaxed them, and then, with every mass set to 25 u, melted the middle of the stack at 5000 K, held it at 3200 K for 4.5 ps, cooled it to 1400 K in 9 ps and then to 100 K, and relaxed it. r²SCAN in our DFT code at 500 eV (PAW, Γ point, dipole correction) then relaxed it for up to 12 steps, towards 0.12 eV/Å. Atoms tagged 0 stayed where the potentials put them, and those tagged 2 moved as one body. The undoped stacks' and crystalline oxides' values were calculated beforehand in our DFT code, with the same PAW files. A threshold shift is the vacuum step of a blank, which is the same stack with a layer of HfO₂, less this stack's. The learned potential is poor for open 4f shells, so it melted La in place of Nd, and only the DFT relaxation tells the two apart. There Nd is trivalent, with its 4f electrons held in the core, so their levels are left out of the gap.", "check_against_measurements": "This method missed its check: for six elements, differences between mean shifts were 0.32 V off, where 0.25 was allowed and predicting no change gives 0.44. That supports a large change's direction, and not its size. The other quantities are unchecked. No measured shift was compared for Nd.", "limits": "There is no silicon channel, gate metal or fixed charge, and the layer was put at the interface by hand. The potentials have no explicit long-range electrostatics. PET-MAD's energies favour large dipoles more than r²SCAN's do, so it probably exaggerates differences between layers. The slab's free faces can set its gap. The melt's height is fixed by an assumed volume for each oxide, which the added thickness mostly repeats.", "note": "This is one small glass. Its step scatters from glass to glass by 0.6 to 1.2 V, depending on the layer, so only the mean of many is a prediction. A state's shares are as our DFT code divides it among the atoms, and another division would give other shares.", "caution": "Some of these results are doubtful; see the notes after them.", "zero_of_the_shifts": "The blank only adds HfO₂ to HfO₂, which should shift nothing, yet its vacuum step lies 0.26 ± 0.05 V from that of the stack with no layer, for an unknown cause. So the zero of these shifts is unsure by about that much, and those from the blank were mostly more negative than the measured ones.", "threshold_shift_of_all_cells_V": {"mean": -0.508, "standard_error": 0.069, "cells": 127, "mean_from_the_stack_with_no_layer": -0.242}, "r2SCAN": {"vacuum_step_hafnia_less_silica_eV": -0.095, "slab_gap_eV": 3.821, "highest_filled_state_shares": {"O": 0.95, "Si": 0.0, "Hf": 0.05, "Nd": 0.0}, "lowest_empty_state_shares": {"O": 0.48, "Si": 0.06, "Hf": 0.03, "Nd": 0.43}, "threshold_shift_V": -0.912, "largest_force_left_eV_per_angstrom": 0.069, "dopants": {"Nd": {"effective_coordination_number": 5.38, "oxygen_bond_angstrom": 2.393, "share_of_its_oxygens_on_Si": 0.53, "share_of_its_oxygens_on_Hf": 0.5}}, "Si_O_Si_bridges": 41, "oxygens_on_one_Si": 14, "O_O_bonds": 0}, "structure_from_the_learned_potentials": {"cell_angstrom": [10.5, 10.5, 29.0], "elements": "O Si O Si O O O O O O Si O Si O O O O Si O Si O O O Si O O Si O O O O Si Si Si O O Si O Si O O O O O O O Si Si Si O Si O Si Si O Si O O O O Si O Si Si O O O O O O Si O O Hf O O Hf Hf Hf Hf O Hf O O Hf O Hf Hf Hf Hf O Hf O O O Hf O O Hf Hf O O O O O O O O O O O Hf Hf O O O O O Hf O Hf Hf O Hf Hf O O O Hf O O O O O O O Hf O O O O O O O O Nd O Nd O O Nd O Nd O Nd O O Nd O Nd O O O Nd", "tags": "01110011101001001010010001100110000011100011000111010000011110111111101121121222211212222111122112211222212212121121222121121112222112111112121111111111111111111111", "positions_angstrom": [[3.092, 1.121, 7.508], [2.694, 8.37, 17.111], [5.526, 5.777, 9.195], [6.275, 8.352, 10.691], [2.183, 6.984, 5.717], [3.866, 6.94, 7.757], [1.567, 2.127, 9.549], [10.146, 7.884, 10.226], [1.236, 0.813, 11.952], [9.058, 6.115, 8.426], [3.434, 9.46, 10.717], [5.565, 9.463, 7.35], [1.804, 0.98, 8.473], [0.538, 5.369, 9.959], [3.583, 2.873, 5.694], [0.832, 9.074, 6.355], [7.476, 1.946, 10.35], [8.568, 6.41, 6.916], [2.528, 10.258, 9.604], [7.041, 9.083, 7.911], [3.903, 4.361, 7.991], [0.708, 4.664, 14.432], [1.005, 6.893, 8.028], [4.42, 4.039, 6.477], [9.868, 6.897, 6.026], [6.778, 6.848, 11.108], [5.596, 10.3, 12.781], [9.535, 0.22, 5.347], [8.294, 2.97, 7.977], [9.729, 3.124, 10.227], [4.075, 10.172, 12.12], [8.001, 0.454, 5.88], [0.483, 0.132, 6.082], [3.167, 1.306, 5.903], [6.786, 10.088, 5.142], [8.024, 4.979, 6.293], [2.806, 6.702, 11.774], [5.753, 4.545, 11.681], [0.214, 5.783, 13.428], [7.524, 7.674, 7.158], [7.779, 2.079, 5.701], [0.487, 0.898, 7.529], [7.186, 8.925, 9.499], [9.814, 5.015, 12.226], [7.997, 10.326, 7.409], [5.934, 3.531, 6.683], [3.774, 6.914, 6.113], [8.254, 3.133, 9.58], [1.948, 2.016, 11.137], [3.898, 8.916, 18.048], [7.532, 3.424, 6.625], [3.876, 6.254, 12.874], [3.947, 5.738, 8.864], [5.308, 9.598, 5.753], [4.627, 8.132, 5.401], [0.841, 7.464, 6.504], [4.285, 0.281, 5.335], [3.49, 2.196, 11.413], [4.736, 8.611, 10.192], [8.778, 0.446, 12.203], [7.715, 1.638, 11.952], [4.343, 5.45, 5.649], [10.394, 6.672, 9.216], [6.36, 5.373, 10.47], [7.683, 4.582, 10.032], [1.338, 6.493, 12.495], [1.256, 3.428, 11.76], [3.149, 5.981, 10.289], [6.201, 1.267, 12.492], [1.712, 0.873, 5.27], [0.077, 4.254, 10.981], [2.505, 8.32, 11.446], [3.674, 3.091, 21.851], [8.506, 6.945, 15.904], [8.28, 2.898, 12.779], [8.874, 8.338, 23.806], [3.13, 6.642, 19.617], [10.171, 3.086, 23.434], [2.26, 8.339, 22.333], [4.923, 3.087, 23.435], [6.394, 10.087, 22.044], [7.032, 10.477, 15.834], [7.673, 4.915, 20.175], [8.923, 6.586, 21.848], [6.141, 1.546, 18.676], [8.874, 1.34, 23.806], [10.171, 6.586, 23.434], [10.172, 10.086, 23.435], [7.508, 1.337, 22.33], [3.299, 2.997, 19.652], [0.33, 2.348, 16.079], [3.996, 2.82, 16.457], [8.289, 8.956, 15.812], [8.923, 10.086, 21.848], [3.625, 8.34, 23.809], [7.253, 3.265, 15.967], [10.083, 1.688, 18.939], [3.624, 4.844, 23.81], [2.258, 4.84, 22.334], [3.686, 10.166, 19.638], [2.564, 8.457, 20.239], [0.815, 4.837, 23.856], [3.624, 1.34, 23.808], [8.874, 4.839, 23.807], [1.146, 6.589, 22.045], [3.253, 8.093, 15.591], [8.924, 3.087, 21.848], [6.068, 8.336, 23.854], [7.566, 0.103, 17.851], [6.396, 3.086, 22.045], [8.211, 1.457, 15.346], [4.922, 10.086, 23.435], [8.27, 9.896, 19.719], [9.692, 8.823, 18.924], [6.067, 1.337, 23.857], [7.546, 6.433, 17.812], [1.145, 3.087, 22.047], [1.146, 10.089, 22.046], [7.509, 4.837, 22.33], [7.656, 1.462, 20.198], [2.258, 1.338, 22.334], [9.068, 6.754, 19.119], [2.458, 4.833, 20.183], [7.508, 8.338, 22.331], [6.315, 4.972, 18.711], [5.288, 3.312, 19.483], [7.645, 3.164, 18.087], [3.674, 10.088, 21.85], [4.922, 6.586, 23.434], [6.394, 6.587, 22.043], [3.674, 6.59, 21.85], [8.55, 4.709, 15.554], [3.41, 1.731, 14.899], [0.816, 8.337, 23.858], [5.618, 10.406, 19.674], [2.66, 3.543, 17.808], [9.043, 3.149, 19.674], [5.868, 1.651, 16.553], [5.591, 4.292, 16.882], [0.816, 1.336, 23.858], [2.294, 6.896, 17.751], [6.067, 4.836, 23.856], [7.583, 8.154, 20.192], [2.472, 1.27, 20.241], [9.986, 6.708, 17.238], [10.349, 2.144, 13.884], [5.586, 10.049, 14.379], [10.303, 9.299, 12.096], [3.384, 4.363, 15.306], [4.047, 1.431, 18.294], [2.644, 10.151, 14.5], [1.682, 9.612, 16.875], [0.709, 4.566, 16.862], [6.771, 6.672, 14.84], [7.541, 5.17, 13.215], [4.902, 6.263, 19.019], [0.426, 10.328, 14.284], [4.618, 6.228, 15.414], [6.084, 3.742, 14.403], [4.102, 3.562, 13.069], [9.656, 6.866, 14.038], [10.025, 4.849, 19.098], [6.514, 9.176, 12.053], [10.255, 0.343, 17.068]]}, "structure_after_r2SCAN": {"cell_angstrom": [10.5, 10.5, 29.0], "elements": "O Si O Si O O O O O O Si O Si O O O O Si O Si O O O Si O O Si O O O O Si Si Si O O Si O Si O O O O O O O Si Si Si O Si O Si Si O Si O O O O Si O Si Si O O O O O O Si O O Hf O O Hf Hf Hf Hf O Hf O O Hf O Hf Hf Hf Hf O Hf O O O Hf O O Hf Hf O O O O O O O O O O O Hf Hf O O O O O Hf O Hf Hf O Hf Hf O O O Hf O O O O O O O Hf O O O O O O O O Nd O Nd O O Nd O Nd O Nd O O Nd O Nd O O O Nd", "tags": "01110011101001001010010001100110000011100011000111010000011110111111101121121222211212222111122112211222212212121121222121121112222112111112121111111111111111111111", "positions_angstrom": [[3.092, 1.121, 7.508], [2.549, 8.378, 16.769], [5.544, 5.82, 9.104], [6.21, 8.324, 10.657], [2.183, 6.984, 5.717], [3.866, 6.94, 7.757], [1.514, 2.094, 9.561], [10.152, 7.811, 10.274], [1.214, 0.718, 11.96], [9.058, 6.115, 8.426], [3.357, 9.408, 10.627], [5.565, 9.463, 7.35], [1.804, 0.98, 8.473], [0.542, 5.273, 9.883], [3.583, 2.873, 5.694], [0.832, 9.074, 6.355], [7.368, 1.948, 10.298], [8.568, 6.41, 6.916], [2.468, 10.214, 9.519], [7.041, 9.083, 7.911], [3.903, 4.361, 7.991], [0.469, 4.654, 14.313], [1.005, 6.893, 8.028], [4.42, 4.039, 6.477], [9.868, 6.897, 6.026], [6.772, 6.836, 11.05], [5.456, 10.274, 12.695], [9.535, 0.22, 5.347], [8.294, 2.97, 7.977], [9.687, 3.043, 10.204], [3.96, 10.151, 12.006], [8.001, 0.454, 5.88], [0.483, 0.132, 6.082], [3.167, 1.306, 5.903], [6.786, 10.088, 5.142], [8.024, 4.979, 6.293], [2.761, 6.701, 11.706], [5.685, 4.54, 11.519], [0.094, 5.791, 13.282], [7.524, 7.674, 7.158], [7.779, 2.079, 5.701], [0.487, 0.898, 7.529], [7.141, 8.939, 9.498], [9.709, 5.022, 12.081], [7.997, 10.326, 7.409], [5.934, 3.531, 6.683], [3.774, 6.914, 6.113], [8.214, 3.107, 9.572], [1.892, 1.95, 11.15], [3.73, 8.836, 17.778], [7.532, 3.424, 6.625], [3.896, 6.317, 12.756], [3.947, 5.738, 8.864], [5.308, 9.598, 5.753], [4.627, 8.132, 5.401], [0.841, 7.464, 6.504], [4.285, 0.281, 5.335], [3.434, 2.152, 11.349], [4.67, 8.547, 10.134], [8.685, 0.406, 12.086], [7.631, 1.608, 11.892], [4.343, 5.45, 5.649], [10.402, 6.636, 9.226], [6.362, 5.381, 10.369], [7.695, 4.584, 9.989], [1.337, 6.37, 12.421], [1.16, 3.348, 11.774], [3.125, 5.942, 10.254], [6.13, 1.213, 12.439], [1.712, 0.873, 5.27], [0.031, 4.193, 10.926], [2.412, 8.29, 11.362], [3.361, 3.179, 21.469], [8.317, 6.998, 15.662], [8.215, 2.873, 12.701], [8.561, 8.425, 23.424], [2.914, 6.73, 19.259], [9.858, 3.174, 23.052], [1.947, 8.427, 21.951], [4.61, 3.175, 23.053], [6.082, 10.175, 21.661], [6.829, 10.493, 15.63], [7.442, 4.964, 19.814], [8.61, 6.674, 21.466], [5.807, 1.532, 18.368], [8.561, 1.427, 23.423], [9.858, 6.674, 23.051], [9.859, 10.174, 23.052], [7.195, 1.425, 21.948], [3.029, 3.098, 19.29], [0.054, 2.361, 16.015], [3.802, 2.937, 16.14], [8.188, 9.029, 15.576], [8.61, 10.173, 21.466], [3.312, 8.428, 23.427], [7.099, 3.248, 15.687], [9.573, 1.308, 18.758], [3.312, 4.931, 23.428], [1.946, 4.928, 21.952], [3.264, 10.247, 19.245], [2.206, 8.516, 19.855], [0.502, 4.925, 23.474], [3.312, 1.428, 23.426], [8.562, 4.926, 23.424], [0.833, 6.677, 21.663], [3.094, 8.166, 15.238], [8.612, 3.175, 21.465], [5.755, 8.424, 23.472], [7.204, 0.058, 17.605], [6.083, 3.174, 21.663], [8.063, 1.425, 15.142], [4.609, 10.174, 23.053], [8.279, 10.075, 19.361], [9.555, 8.853, 18.492], [5.754, 1.424, 23.474], [7.309, 6.512, 17.5], [0.832, 3.175, 21.664], [0.833, 10.177, 21.664], [7.196, 4.925, 21.948], [7.277, 1.53, 19.863], [1.945, 1.426, 21.952], [8.79, 6.831, 18.855], [2.179, 4.939, 19.798], [7.195, 8.425, 21.949], [6.084, 5.002, 18.365], [5.013, 3.356, 19.093], [7.399, 3.171, 17.768], [3.361, 10.176, 21.468], [4.609, 6.674, 23.052], [6.082, 6.674, 21.661], [3.361, 6.678, 21.468], [8.352, 4.735, 15.276], [3.182, 1.849, 14.581], [0.503, 8.425, 23.476], [5.139, 10.527, 19.405], [2.47, 3.72, 17.446], [8.77, 3.072, 19.319], [5.639, 1.695, 16.232], [5.415, 4.371, 16.522], [0.503, 1.424, 23.476], [2.096, 6.896, 17.341], [5.754, 4.924, 23.474], [7.48, 8.289, 19.808], [2.118, 1.397, 19.849], [9.773, 6.7, 16.988], [10.214, 2.184, 13.83], [5.309, 10.019, 14.276], [10.175, 9.289, 12.13], [3.261, 4.465, 14.935], [3.705, 1.514, 17.884], [2.527, 10.264, 14.262], [1.607, 9.694, 16.626], [0.483, 4.634, 16.67], [6.633, 6.718, 14.546], [7.449, 5.144, 13.053], [4.684, 6.277, 18.704], [0.245, 10.373, 14.244], [4.482, 6.315, 15.143], [5.954, 3.734, 14.123], [4.025, 3.66, 12.871], [9.578, 6.961, 13.8], [9.768, 4.709, 18.741], [6.396, 9.136, 12.028], [10.052, 0.152, 16.655]]}, "notes_on_the_results": {"known_limit": "Where our DFT code holds a lanthanide's 4f shell in the core, it uses pslibrary's PAW files with an added f projector. That projector was set by agreement with VASP, so a repeat in VASP isn't wholly independent. "}, "run_times": ["melt and quench of 2 cells with the learned potential PET-MAD, 64 runs (164 atoms): 2,869 to 5,592 s each on 4 vCPUs (AMD EPYC, Intel Xeon).", "r²SCAN relaxation in our DFT code, 127 runs (164 atoms): 146 to 1,504 s each on 16 vCPUs (AMD EPYC, Intel Xeon).", "HSE06 single point in our DFT code, 4 runs (164 atoms): 504 to 680 s each on 16 vCPUs (AMD EPYC, Intel Xeon)."]}